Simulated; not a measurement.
{"formula": "Nb2VIr", "space_group": "P4_2/mmc", "property": "Bader charges", "method": {"name": "r²SCAN, with Bader's analysis of the density", "program": "our DFT code", "known_error": "In our tests on over 100 crystals, our DFT code's and VASP's mean charges of an element differed by 0.01 e in the median, and by about 0.3 e at most, in perchlorates, where our DFT code's match a calculation with all the electrons."}, "notes": ["A Bader charge is not an oxidation state: in a salt it's usually smaller, and in an alloy it also counts how the atoms share the space.", "Our own script averages the atoms' charges, and gives any maximum of the density on a bond between two like atoms of a non-metal or metalloid to those atoms.", "Electrons between the atoms, as in an electride, count as an atom's unless the density has a maximum there.", "The values leave out spin–orbit coupling."], "caution": "The crystal's structure or ground state is in some doubt; see the notes after the results.", "values": {"mean_charges_e": {"Nb": 0.77, "V": 0.76, "Ir": -2.3}, "mean_basin_volumes_Å3": {"Nb": 14.3, "V": 11.7, "Ir": 23.6}}, "structure": {"cell": {"a": 5.054, "c": 5.012}, "sites": [["Nb", "4j", 0.2522, 0, 0], ["V", "2f", 0.5, 0.5, 0.25], ["Ir", "2c", 0, 0.5, 0]], "relaxed_in": "r²SCAN", "starting_structure": "a calculated one from the Open Quantum Materials Database"}, "ground_state": {"method": "r²SCAN", "program": "our DFT code", "energy_above_hull_meV_per_atom": 76, "magnetic_order": "antiferromagnetic", "kind_of_order_is_decided_in_this_method": false}, "notes_on_the_results": {"notes": ["The remaining notes are on the crystal's structure and ground state.", "The magnetic order is undecided, since the lowest states are too close to rank with confidence. Only some starts reach its moments, and DFT often gives such a metal moments that the real one lacks, so this one's may not be real."]}, "run_times": {"this_property": ["Our DFT code, r²SCAN single point with Bader charges (8 atoms, 686 k-points, spin-polarised): 4.5 min on 4 vCPUs (Intel Xeon)."]}}